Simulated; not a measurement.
{"formula": "ZnMn3O7·3H2O", "space_group": "R-3", "property": "magnetic ordering temperature, exchange couplings and magnons", "method": {"name": "r²SCAN+U+rVV10 (U = 1.7 eV on Mn) fit to collinear orders' energies, with a classical Monte Carlo", "program": "The DFT code and UppASD 6.0.2", "known_error": "On oxides and fluorides with a U it was mostly too low, and came within a quarter of the measured ordering temperature for 7 of 9 in our first test but only 1 of 11 in a second, where it gave 0.1 to 2 times the measured one, and it was far too high for a ferromagnetic iodide."}, "notes": ["These values belong to the calculated collinear order, which may well not be the real one, and another order would have others.", "The couplings are from the energies of collinear orders, with the relaxed crystal held. 18 runs were made, in cells of up to 80 atoms. The k-meshes have 16 to 27 points.", "The Curie–Weiss temperature is much rougher than an ordering temperature, and can have the wrong sign where couplings compete.", "A coupling's neighbours are the number of such pairs that an atom of its first site has, on average.", "With the same couplings, quantum spins S would have mean-field and Curie–Weiss temperatures (S + 1)/S times as large as these classical ones.", "With a U the couplings and magnons may still be too strong. Classical spins order too low, which can hide that in the temperature.", "The remaining notes are on the crystal's structure and ground state.", "In our tests on oxides, the gap in r²SCAN with a U missed measured ones by 0.5 eV on average, and was about as often too wide as too narrow.", "r²SCAN+U+rVV10 can choose the wrong magnetic order, or give one to a crystal that really has none."], "caution": "Some of these results are doubtful; see the notes after them.", "structure": {"cell": {"a": 7.527, "c": 20.405}, "sites": [["Zn", "6c", 0, 0, 0.1015], ["Mn", "18f", 0.0514, 0.2435, 0.666], ["O", "6c", 0, 0, 0.2871], ["O", "18f", 0.0445, 0.2389, 0.3812], ["O", "18f", 0.0544, 0.2595, 0.9488], ["O", "18f", 0.0647, 0.2493, 0.1649], ["H", "18f", 0.0221, 0.7121, 0.5215], ["H", "18f", 0.0032, 0.7739, 0.7925]], "relaxed_in": "r²SCAN+U+rVV10 (U = 1.7 eV on Mn)", "starting_structure": "a measured one from the Crystallography Open Database"}, "values": {"curie_temperature_K": 20, "mean_field_temperature_K": 89, "curie_weiss_temperature_K": 89, "model_keeps_the_order": true, "magnon_bandwidth_meV": 26, "mean_spins_with_what_they_induce_μB": {"Mn": 3.0}, "chief_couplings": [{"pair": "Mn–Mn", "distance_Å": 2.81, "neighbours": 2, "J_meV": 6.02}, {"pair": "Mn–Mn", "distance_Å": 2.89, "neighbours": 1, "J_meV": 5.6}, {"pair": "Mn–Mn", "distance_Å": 2.89, "neighbours": 2, "J_meV": 4.32}, {"pair": "Mn–Mn", "distance_Å": 4.87, "neighbours": 2, "J_meV": -0.2}, {"pair": "Mn–Mn", "distance_Å": 4.93, "neighbours": 1, "J_meV": 1.13}, {"pair": "Mn–Mn", "distance_Å": 4.96, "neighbours": 2, "J_meV": 0.62}, {"pair": "Mn–Mn", "distance_Å": 5.62, "neighbours": 1, "J_meV": -1.11}, {"pair": "Mn–Mn", "distance_Å": 5.7, "neighbours": 2, "J_meV": -1.25}, {"pair": "Mn–Mn", "distance_Å": 5.7, "neighbours": 2, "J_meV": -0.84}]}, "ground_state": {"method": "r²SCAN+U+rVV10", "program": "dft", "energy_above_hull_meV_per_atom": 0, "magnetic_order": "ferromagnetic", "kind_of_order_is_decided_in_this_method": false}, "notes_on_the_results": {"notes": ["They are fitted to E = −Σ J e·e over pairs of unit vectors, so a positive J favours parallel spins. There are 12 couplings, out to 7.0 Å, which take in those of longer bonds. Of the couplings, 3 are too small to tell from none, and taken as none. The fit misses the energies by 0.05 meV per spin, where those energies span 19 meV per spin.", "All of one atom's couplings add up to: Mn +23.0 meV.", "In the model this order is stable against every small turn, so no spiral, canting or other order lies lower.", "In one direction its order has next to no stiffness, since its layers or chains are hardly coupled or since couplings cancel, and a lone layer or chain of such spins never quite orders. So the Monte Carlo's figure is only an estimate: the temperature at which the order spreads across the finite sample that was simulated, or across one of its layers. Whether and where the real crystal orders would depend on its anisotropy and on quantum fluctuations, which are left out.", "The magnons are from linear spin-wave theory without anisotropy, and some spins twist almost freely, at least in one direction, so no stiffness is given for the long waves.", "The remaining notes are on the crystal's structure and ground state.", "The magnetic order is undecided, since the lowest states are too close to rank with confidence.", "The gap depends on the order: in r²SCAN+U+rVV10 and on the same k-points, another state, with opposed spins and no net moment, has a gap that is 0.07 eV wider."]}, "run_times": {"this_property": ["r²SCAN+U+rVV10 single point, 18 runs (spin-polarised): from 10 s (40 atoms, 3×3×3 k-mesh) to 46 s (80 atoms, 18 k-points) on 16 vCPUs (AMD EPYC), summing to 7.2 min.", "UppASD, classical Heisenberg Monte Carlo temperature scan with the model's ground state and spin waves (6 spins and 45 couplings per cell, supercells of some thousands of spins): 95 s on 16 vCPUs (AMD EPYC).", "Together these used 2.3 vCPU-hours."]}}